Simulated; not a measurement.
{"formula": "LaHIBr", "space_group": "R3m", "property": "refractive index and optical absorption", "method": {"name": "r²SCAN+rVV10 by independent particles, moved to HSE06's gap, without excitons, local fields, phonons or spin–orbit coupling", "program": "dft", "known_error": "In our tests on 54 crystals with direct gaps over 1.2 eV, it missed the refractive index measured below the gap by 3% on average, while Abbe numbers were about a quarter too high, and absorption near the edge was often only half the measured."}, "notes": ["Local fields would lower the index and the absorption most for light polarised perpendicular to its layers. In our tests on four layered semiconductors, that index less the one within the layers was 0.2 to 0.6 too high, so a large birefringence may be half the real one, and a small one many times too small or of the wrong sign. If p, d or f levels of I form a band edge, spin–orbit coupling mixes them, which can brighten a weak or forbidden transition, though not one that parity forbids, and can shrink the spread between polarisations. r²SCAN+rVV10 misplaces the f levels of La, so the transitions from or to them are unreliable.", "The onsets rest on HSE06's gap, which is too narrow in such halides, and leave out excitons, which lower a real edge and so take back part of that error. In our tests on five, that gap lay from 1.5 eV under the measured edge of absorption to 0.3 above it.", "Coordinates of k are in the reciprocal axes of the conventional cell.", "The remaining notes are on the crystal's structure and ground state.", "The gap of a halide in r²SCAN+rVV10 is typically 25 to 35% too narrow, by our tests.", "With spin–orbit coupling a gap in r²SCAN+rVV10 is usually too narrow, so it needn't be nearer the real one than the gap without."], "caution": "Some of these results are doubtful; see the notes after them.", "values": {"refractive_index_at_long_wavelengths": 2.13, "electronic_permittivity": 4.54, "refractive_index_at_589_nm": 2.21, "refractive_index_at_589_nm_by_polarisation": {"across c": 2.22, "along c": 2.17}, "birefringence_at_long_wavelengths": 0.046, "birefringence_at_589_nm": 0.056, "abbe_number": 21, "onset_of_direct_absorption_at_1_per_μm_eV": 4.4, "onset_above_band_gap_eV": 0.08, "onset_of_direct_absorption_at_10_per_μm_eV": 4.7, "direct_absorption_at_589_nm_per_μm": 0, "efficiency_of_an_ideal_solar_cell_0.5_μm_thick_by_direct_absorption_percent": 0.0}, "structure": {"cell": {"a": 4.158, "c": 22.18}, "sites": [["La", "3a", 0, 0, 0], ["H", "3a", 0, 0, 0.3348], ["I", "3a", 0, 0, 0.7662], ["Br", "3a", 0, 0, 0.5803]], "relaxed_in": "r²SCAN+rVV10", "starting_structure": "a calculated one from the Alexandria database"}, "ground_state": {"method": "r²SCAN+rVV10", "program": "dft", "energy_above_hull_meV_per_atom": 3, "magnetic_order": "none"}, "notes_on_the_results": {"notes": ["Every transition is moved up by 0.71 eV, which makes the least direct gap 4.40 eV, as in HSE06. The band gap in HSE06 is 4.33 eV, and without phonons nothing is absorbed between the two.", "The transition across r²SCAN+rVV10's least direct gap, at a point near k = (0, 0.05, 1.41), is weak: its Kane energy 2|p|²/m is 0.52 eV, as a mean over polarisations (0.74 across c and 0.06 along c). The first transition at that point whose mean Kane energy is 1 eV or more lies 0.33 eV higher.", "Some polarisation reaches 1 per μm at 4.40 eV, and at 4.49 eV all of them do, a spread of 0.09 eV. By axis, it is first reached at 4.40 eV across c and 4.49 eV along c.", "Up to 11 eV, the mean ε₂, smoothed by 0.1 eV, has peaks of 6.9 at 5.2 eV, 8.5 at 6.9 eV and 7.9 at 7.9 eV.", "Spin–orbit coupling, which is left out, narrows the least direct gap by 0.24 eV, and may move the onsets by as much."]}, "run_times": {"this_property": ["HSE06 single point with band energies (4 atoms, 49 k-points, bands at 6 k-points): 13 s on 16 vCPUs (Intel Xeon).", "r²SCAN+rVV10 single point with independent-particle optics (4 atoms, 196 k-points, 51 bands, k·p interpolation between the k-points): 24 s on 4 vCPUs (Intel Xeon).", "r²SCAN+rVV10 single point with independent-particle optics (4 atoms, 196 k-points, 1 k-point for the optics, 23 empty bands): 17 s on 4 vCPUs (Intel Xeon).", "Together these used 6.2 vCPU-minutes."]}}